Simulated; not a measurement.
{"step": "HCOOH* → HCO* + OH*", "covered_by": "CH2CHCH2*, 2 in the cell, or 1.8 a nm²", "face": "Ir(211)", "about": "Part of a network of reactions for the thermal atomic layer deposition of Ir on itself. The slab was cut from the crystal at rev-vdW-DF2's lattice (a = 3.859 Å), and is 8.5 Å thick, with its lowest 50% of atoms held. It has (111) terraces three atoms wide, between (100) steps. In rev-vdW-DF2's tests of this slab with Cl, CO and an adatom, a finer k-mesh than the energies' moved an energy of adsorption by up to 0.008 eV (0.4%), a wider cell (where the site was the same) by 0.009 eV (0.5%), and more held layers by 0.02 eV (1.2%), where the percentages are of those energies' mean size.", "method": "Plane-wave PAW DFT in our DFT code. rev-vdW-DF2 made the structures and vibrations, from starts that learned potentials proposed, and r²SCAN+rVV10, optB88-vdW and RPBE are single points on those structures. optB88-vdW is close kin to rev-vdW-DF2, so their agreement shows little. RPBE has no dispersion, so it binds large fragments too weakly, to the slab and to each other. A star marks what is adsorbed. Energies are electronic, with no zero-point energy unless they say so. PET-MAD ran with D3 dispersion. The slab is Ir72, with its lowest 36 atoms held, in a cell of 1.09 nm² by 25 Å, with a dipole correction. Its k-mesh is 2×2 shifted for structures and 3×3 shifted for energies, which are extrapolated from a Gaussian smearing of 0.2 eV. Each energy had a search for lower electronic states. rev-vdW-DF2's also tested for a magnet, and the other methods have spin only where it found one. In a bond or a structure the slab's atoms are marked (s) and the layer's (l), and z is from the slab's highest atom under the layer alone. Atoms count as bonded within 1.22 times the sum of their covalent radii plus 0.1 Å, and hollows of different stacking aren't told apart. Wavenumbers are with the slab held still, so by the reduced mass the stretch of a bond to one of its atoms is too low, by up to about half where that atom is much the lighter. The layer is held still too, so the stretch of a heavy atom's bond to one of its light atoms can be several times too low. The layer's copies are spectators, and whatever the equation names is added to them. Every structure has that same count, which stay whole on the slab but are arranged anew, and its energy is taken against the layer alone, as its own search arranged it, which needn't be the lowest way. What is added can squeeze the spectators into the rest of a small cell, which can cost more than on a wide face at this coverage. Only a metal atom that is added, bare or in a complex, may bond to spectators, and not if one of its ligands is their like. Any other bond to one counts as another species, and so as another step. Whether such a layer would form, or last at a process's temperature, isn't tested here. Each reactant and product is at its lowest found, in a cell of its own with the whole layer.", "the_layer_alone_in_rev-vdW-DF2": {"copies_by_their_bonds": {"C to 1 Ir (×2); C to 2 Ir": 2}}, "search": "The learned potential PET-MAD began 18 scans and 40 guesses with the bonds half made, tried tops in 64 further arrangements of the spectators, and refined the lowest. DFT tried 3 of its lowest paths, and a lower one may exist. Moves between sites, of the spectators too, are taken to be faster than the step.", "known_errors": ["Against 15 barriers of small molecules on Ru, Rh, Ir and NiAl, derived from measurements (three are those of functionals that match molecular beams, one of them RPBE), the mean absolute error was 0.41 eV (46% of the mean size) in rev-vdW-DF2, 0.50 (55%) in r²SCAN+rVV10, 0.35 (39%) in optB88-vdW and 0.16 (18%) in RPBE. On average rev-vdW-DF2 put the 7 from the gas 0.56 eV (77%) too low, the 5 splittings on the surface 0.29 eV (31%) too low and the 3 recombinations 0.28 eV (22%) too high. In rev-vdW-DF2, 29 differences between them of over 0.2 eV (0.87 on average) were 58% off, and 86% had the right sign. So rev-vdW-DF2 missed our pass mark (0.2 eV and 25%, with differences under 50% off and 85% right in sign). RPBE met it. Trends between faces are barely tested. No measured case had a halogen, a precursor or a large ligand, or was on Mo or a silicide.", "That check is of clean faces. Among spectators only two values were checked, water's binding among O on Ru and CO's barrier to burning among O on Rh (with 0.44 of a layer, against the measured 0.5), and the mean absolute error was 0.18 eV (20% of the mean size) in rev-vdW-DF2, 0.33 (37%) in r²SCAN+rVV10, 0.18 (21%) in optB88-vdW and 0.27 (30%) in RPBE. These are too few for a pass.", "A lower arrangement may exist. A fragment that is no step's reactant has seldom had such a start.", "Of 161 random states and tops on covered faces, a search twice as long from another seed found one lower by over 0.1 eV for 29 (18%), by 1.12 eV at most, and only a higher one for 25. It found one for 1 of the 2 that had none.", "In 14 random cases with no spin in the narrower cells, VASP's r²SCAN+rVV10 gave the saddles' heights over their two ends within 0.008 eV of this program's on average (1.0% of their mean size), and 0.04 eV at worst."], "outcome": "The top is a saddle that was converged on DFT's forces, with a negative curvature along its mode. DFT relaxations from its two sides gave the structures before and after it. Those could stop at 0.05 eV/Å, so either may be a shelf and no true minimum.", "top_above_the_reactants_eV": {"covered": {"rev-vdW-DF2": 0.5, "r²SCAN+rVV10": 0.51, "optB88-vdW": 0.46, "RPBE": 0.58, "range": "0.12 eV, 23% of their mean size (0.05 eV without RPBE)"}, "clean": {"rev-vdW-DF2": 0.48, "r²SCAN+rVV10": 0.46, "optB88-vdW": 0.47, "RPBE": 0.7}}, "top_above_the_free_molecule_eV": {"covered": {"rev-vdW-DF2": -0.59, "r²SCAN+rVV10": -0.8, "optB88-vdW": -0.64, "RPBE": 0.38, "range": "1.18 eV, 196% of their mean size (0.21 eV without RPBE)", "signs": "differ, but only by RPBE's"}, "clean": {"rev-vdW-DF2": -0.63, "r²SCAN+rVV10": -0.89, "optB88-vdW": -0.65, "RPBE": 0.23}}, "top_above_the_products_eV": {"covered": {"rev-vdW-DF2": 1.23, "r²SCAN+rVV10": 1.33, "optB88-vdW": 1.22, "RPBE": 1.32, "range": "0.11 eV, 9% of their mean size (0.11 eV without RPBE)"}, "clean": {"rev-vdW-DF2": 1.37, "r²SCAN+rVV10": 1.49, "optB88-vdW": 1.36, "RPBE": 1.48}}, "reaction_energy_eV": {"covered": {"rev-vdW-DF2": -0.73, "r²SCAN+rVV10": -0.82, "optB88-vdW": -0.76, "RPBE": -0.73, "range": "0.09 eV, 12% of their mean size (0.09 eV without RPBE)", "signs": "agree"}, "clean": {"rev-vdW-DF2": -0.89, "r²SCAN+rVV10": -1.03, "optB88-vdW": -0.88, "RPBE": -0.78}}, "rise_of_the_top_from_the_clean_face_eV": {"rev-vdW-DF2": 0.04, "r²SCAN+rVV10": 0.08, "optB88-vdW": 0.01, "RPBE": 0.15, "range": "0.14 eV, of values near zero (0.07 eV without RPBE)", "signs": "too near zero to tell"}, "rates": {"about": "By transition-state theory, at kT/h over the highest in free energy of the top and the two sides, with no tunnelling, diffusion or count of equivalent paths. Where two fragments meet, a constant is per site, and is to be multiplied by both coverages. The adsorbate's atoms vibrate harmonically on a rigid slab, with imaginary modes and those under 50 cm⁻¹ raised to that, which understates the entropy of what is loosely bound. They leave out the layer's own vibrations and the entropy of its arrangements.", "°C": [200, 300, 400], "forward": {"rev-vdW-DF2_zero_point_change_to_the_top_eV": -0.03, "rev-vdW-DF2_prefactor_over_the_top_at_300_°C_per_s": "2.1e+12", "log10_rate_constant_per_s": {"rev-vdW-DF2": [7.3, 8.2, 8.8], "r²SCAN+rVV10": [7.2, 8.1, 8.7], "optB88-vdW": [7.7, 8.5, 9.1], "RPBE": [6.4, 7.5, 8.2], "range": [1.3, 1.0, 0.9], "range_without_RPBE": [0.5, 0.4, 0.4]}}, "backward": {"rev-vdW-DF2_zero_point_change_to_the_top_eV": 0.01, "rev-vdW-DF2_prefactor_over_the_top_at_300_°C_per_s": "1.6e+12", "log10_rate_constant_per_s": {"rev-vdW-DF2": [-1.0, 1.3, 2.9], "r²SCAN+rVV10": [-2.1, 0.4, 2.1], "optB88-vdW": [-0.9, 1.4, 3.0], "RPBE": [-1.9, 0.5, 2.3], "range": [1.2, 1.0, 0.9], "range_without_RPBE": [1.2, 1.0, 0.9]}}, "from_the_gas": {"about": "Of an ideal gas that is trapped at every collision, and then either leaves or takes this step, on 15 sites a nm². It assumes a free way to where the path begins, which may be a ready hole in the layer, so the real chance may be orders of magnitude lower.", "collisions_per_site_and_s_at_10_Pa": [12000.0, 11000.0, 10000.0], "log10_chance_per_collision_if_the_way_in_is_free": {"rev-vdW-DF2": [0.0, -0.2, -0.5], "r²SCAN+rVV10": [0.0, 0.0, 0.0], "optB88-vdW": [0.0, -0.1, -0.3], "RPBE": [-9.0, -8.2, -7.6], "range": [9.0, 8.2, 7.6], "range_without_RPBE": [0.0, 0.2, 0.5]}}}, "in_rev-vdW-DF2": {"apart": {"HCOOH*": "O to 1 Ir; C to 1 Ir", "HCO*": "C to 1 Ir; O to 1 Ir", "OH*": "O to 2 Ir"}, "along_the_path": {"before": {"eV_against_the_top_on_the_structures_mesh": -0.07, "parting_C2–O4_Å": 1.53, "bonded": "O to 1 Ir (×2); C to 1 Ir"}, "top": {"eV_against_the_top_on_the_structures_mesh": 0.0, "parting_C2–O4_Å": 1.85, "bonded": "O to 1 Ir (×2); C to 1 Ir"}, "after": {"eV_against_the_top_on_the_structures_mesh": -0.41, "parting_C2–O4_Å": 3.27, "bonded": "O to 1 Ir (×2); C to 1 Ir"}}, "at_the_top": {"bonds_to_the_slab_Å": {"O1–Ir(s)": [2.1], "C2–Ir(s)": [2.04], "O4–Ir(s)": [2.13]}, "own_bonds_Å": {"O1–C2": 1.3, "C2–H3": 1.11, "O4–H5": 0.98}, "bader_charge_e": -0.66, "bader_charges_e": {"O1": -1.05, "C2": 0.72, "H3": 0.06, "O4": -0.92, "H5": 0.54}, "work_function_eV": {"the_layer_alone": 4.35, "with_it": 4.52}, "wavenumbers_cm-1": "280i 135 184 227 382 386 426 589 724 851 974 1190 1210 2915 3559", "to_the_nearest_spectators_Å": ["H3–H(l) 2.40", "O1–H(l) 2.44"], "structure_Å": "O1 0.00 0.00 1.96; C2 0.64 -1.12 1.77; H3 1.00 -1.64 2.67; O4 -0.71 -2.33 1.38; H5 -1.49 -1.85 1.73; Ir(s) -0.37 0.59 -0.02; Ir(s) 1.67 -1.19 0.01; Ir(s) -0.72 -2.02 -0.72; H(l) 3.38 -1.86 2.53; H(l) -1.59 1.76 2.56"}}, "doubts": ["The barrier to getting through the layer from the gas has no estimate here, and may be what limits this step."], "run_times": ["a search for a fragment's layers with the learned potential PET-MAD (136 atoms): 4,141 s on 16 vCPUs (AMD EPYC).", "anneals by molecular dynamics, and relaxations with a learned potential, and not DFT (88 atoms): 62 s on one shared H100.", "relaxations with a learned potential, and not DFT (88 atoms): 2 s on one shared H100.", "rev-vdW-DF2 relaxation of a slab in our DFT code, 4 runs (88 atoms): 135 to 250 s each on 16 vCPUs (AMD EPYC).", "rev-vdW-DF2 single point on a slab in our DFT code, with a search for lower electronic states, 4 runs (88 to 93 atoms): 65 to 674 s each on 16 vCPUs (AMD EPYC, Intel Xeon).", "a search for a fragment's poses with the learned potential PET-MAD (77 atoms): 428 s on 16 vCPUs (AMD EPYC).", "a search for a step's saddles with the learned potential PET-MAD, 2 runs (77 to 93 atoms): 524 to 1,627 s each on 16 vCPUs (AMD EPYC).", "a search for a fragment's poses among spectators with the learned potential PET-MAD (93 atoms): 823 s on 16 vCPUs (Intel Xeon).", "rev-vdW-DF2 search for a saddle and its ends in our DFT code, with the learned potential PET-MAD choosing the steps (93 atoms): 925 s on 16 vCPUs (AMD EPYC).", "r²SCAN+rVV10 single point on a slab in our DFT code, with a search for lower electronic states, 2 runs (88 to 93 atoms): 243 to 267 s each on 16 vCPUs (AMD EPYC).", "optB88-vdW single point on a slab in our DFT code, with a search for lower electronic states, 2 runs (88 to 93 atoms): 45 to 123 s each on 16 vCPUs (AMD EPYC, Intel Xeon).", "RPBE single point on a slab in our DFT code, with a search for lower electronic states, 2 runs (88 to 93 atoms): 40 to 46 s each on 16 vCPUs (AMD EPYC).", "rev-vdW-DF2 force constants of an adsorbate by finite differences in our DFT code (93 atoms): 742 s on 16 vCPUs (AMD EPYC)."]}